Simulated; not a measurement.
{"formula": "LaCoB3O7", "space_group": "Cmme", "property": "phonon spectrum", "method": {"name": "harmonic phonons by finite displacements in r²SCAN+U", "program": "The DFT code for the forces and phonopy 4.13 for the interpolation, with our own scripts for the force constants and sums", "known_error": "In our tests of r²SCAN on magnetic insulators, mostly with a U, the highest optical frequency at Γ, without any longitudinal shift, was typically 1% from the measured one and at worst 35% (17 crystals), and the entropy, which lacks the spins' part, up to 22% too low (4)."}, "notes": ["The force constants are from frozen waves at 6 distinct wavevectors, on a superlattice that is at least 9 Å across.", "The LO–TO splitting is from Born charges and ε∞ found by perturbation theory with PBEsol+U, on the crystal as relaxed in PBEsol+U, with a U of 3.32 eV on Co, so the longitudinal modes and the highest frequency are less sure than the rest.", "The optical frequencies at Γ are without the shift of the longitudinal modes.", "On a superlattice under 10 Å across the displacements may be off by 5% or more, since it has few of the long waves on which they rest.", "The sums over the modes are given whether or not the crystal survives to each temperature, and leave out anharmonicity, thermal expansion and the spins' part.", "An instability between the calculated wavevectors could be missed, as could a weak one to a uniform strain.", "The Debye temperature is that of a Debye spectrum with the same mean frequency, and can lie far from the usual one, which rests on the sound waves.", "The dispersion's lines are in the reciprocal axes of the conventional cell, and run from Γ up to the wave that doubles the primitive cell. A point with * is interpolated, which is least sure for the lowest branches, and can make a real mode imaginary. At ζ = 0 the longitudinal modes have their shift for that direction. On a superlattice under 10 Å across, a low mode with * can be off by half or more, as one was in our test of HfVGe.", "Wavevectors q are in the reciprocal axes of the conventional cell. After ≡ comes the shortest equivalent one.", "The remaining notes are on the crystal's structure and ground state.", "In our tests on oxides, the gap in r²SCAN with a U missed measured ones by 0.5 eV on average, and was about as often too wide as too narrow.", "r²SCAN+U can choose the wrong magnetic order, or give one to a crystal that really has none."], "values": {"has_imaginary_modes": false, "highest_frequency_cm-1": 1328, "optical_frequencies_at_gamma_cm-1": [80, 98, 124, 139, 164, 171, 186, 190, 198, 221, 229, 235, 277, 280, 283, 291, 313, 323, 328, 331, 343, 366, 375, 386, 407, 420, 423, 435, 474, 484, 509, 531, 537, 553, 558, 562, 604, 611, 632, 633, 637, 665, 703, 717, 728, 740, 756, 772, 783, 784, 796, 797, 804, 819, 824, 854, 921, 934, 949, 966, 981, 990, 1005, 1027, 1061, 1075, 1089, 1107, 1154], "highest_longitudinal_frequency_at_gamma_cm-1": 1314, "frequencies_at_zone_boundary_cm-1": {"q = (1, 0, 0) ≡ (0, 1, 0)": [71, 91, 104, 111, 111, 130, 154, 179, 184, 186, 187, 213, 222, 227, 251, 260, 285, 303, 311, 317, 332, 340, 355, 359, 363, 372, 384, 393, 451, 453, 474, 480, 481, 482, 484, 490, 499, 590, 596, 601, 617, 620, 624, 626, 639, 686, 691, 735, 749, 754, 777, 778, 783, 785, 789, 793, 873, 927, 929, 945, 958, 969, 970, 979, 996, 997, 1048, 1053, 1057, 1105, 1113, 1130], "q = (0, 0, 1/2)": [73, 92, 105, 106, 130, 132, 156, 162, 164, 179, 194, 202, 208, 208, 221, 262, 279, 281, 293, 304, 307, 330, 354, 372, 378, 384, 385, 385, 428, 438, 459, 462, 464, 515, 544, 544, 551, 555, 558, 604, 608, 623, 642, 651, 667, 694, 698, 728, 732, 754, 777, 778, 783, 797, 799, 803, 816, 823, 849, 913, 939, 959, 966, 971, 976, 992, 1006, 1034, 1099, 1137, 1140, 1328], "q = (1, 0, 1/2) ≡ (0, 1, 1/2)": [80, 103, 117, 124, 129, 139, 162, 166, 179, 200, 213, 223, 240, 252, 261, 262, 275, 284, 291, 300, 325, 326, 332, 344, 350, 364, 391, 429, 437, 460, 462, 466, 491, 496, 504, 504, 525, 574, 594, 608, 613, 624, 627, 633, 640, 688, 692, 714, 718, 746, 747, 776, 778, 784, 784, 792, 877, 907, 913, 933, 956, 960, 962, 967, 973, 974, 982, 1015, 1084, 1188, 1196, 1201], "q = (1/2, 1/2, 0)": [83, 83, 97, 97, 137, 137, 158, 158, 164, 164, 195, 195, 242, 242, 252, 252, 285, 285, 321, 321, 326, 326, 346, 346, 382, 382, 392, 392, 416, 416, 470, 470, 482, 482, 501, 501, 564, 564, 594, 594, 608, 608, 636, 636, 697, 697, 701, 701, 769, 769, 779, 779, 789, 789, 793, 793, 863, 863, 924, 924, 944, 944, 988, 988, 1018, 1018, 1051, 1051, 1071, 1071, 1128, 1128], "q = (1/2, 1/2, 1/2)": [103, 103, 110, 110, 141, 141, 152, 152, 206, 206, 207, 207, 232, 232, 243, 243, 271, 271, 291, 291, 322, 322, 342, 342, 382, 382, 405, 405, 419, 419, 467, 467, 492, 492, 514, 514, 563, 563, 589, 589, 606, 606, 651, 651, 684, 684, 688, 688, 759, 759, 771, 771, 783, 783, 793, 793, 861, 861, 884, 884, 949, 949, 972, 972, 985, 985, 1014, 1014, 1113, 1113, 1228, 1228]}, "dispersion_cm-1": {"(ζ, 0, 0)": {"ζ = 0": [0, 0, 0, 91, 98, 124, 148, 164, 171, 186, 190, 221, 229, 235, 261, 277, 280, 283, 291, 313, 323, 328, 331, 343, 366, 375, 386, 407, 420, 423, 435, 474, 483, 509, 531, 539, 553, 558, 562, 604, 611, 632, 637, 643, 665, 703, 717, 729, 740, 772, 783, 784, 796, 797, 804, 819, 824, 854, 907, 921, 934, 949, 981, 990, 1003, 1005, 1027, 1061, 1075, 1089, 1107, 1154], "ζ = 1/2*": [74, 81, 92, 117, 120, 145, 154, 162, 164, 169, 172, 221, 228, 246, 255, 275, 283, 288, 298, 327, 328, 335, 341, 343, 369, 370, 390, 407, 422, 435, 442, 465, 466, 489, 510, 511, 567, 582, 586, 596, 604, 629, 639, 641, 646, 681, 706, 738, 746, 774, 780, 785, 788, 794, 797, 808, 849, 872, 922, 925, 933, 945, 974, 998, 1014, 1027, 1032, 1058, 1066, 1094, 1106, 1138], "ζ = 1": [71, 91, 104, 111, 111, 130, 154, 179, 184, 186, 187, 213, 222, 227, 251, 260, 285, 303, 311, 317, 332, 340, 355, 359, 363, 372, 384, 393, 451, 453, 474, 480, 481, 482, 484, 490, 499, 590, 596, 601, 617, 620, 624, 626, 639, 686, 691, 735, 749, 754, 777, 778, 783, 785, 789, 793, 873, 927, 929, 945, 958, 969, 970, 979, 996, 997, 1048, 1053, 1057, 1105, 1113, 1130]}, "(0, ζ, 0)": {"ζ = 0": [0, 0, 0, 80, 98, 124, 139, 171, 186, 190, 198, 206, 221, 229, 235, 280, 283, 287, 291, 313, 323, 328, 331, 343, 366, 380, 386, 407, 420, 423, 435, 474, 483, 511, 531, 537, 553, 558, 562, 604, 611, 633, 637, 638, 665, 717, 729, 740, 740, 756, 772, 784, 785, 796, 797, 804, 819, 854, 921, 934, 949, 966, 974, 981, 990, 1005, 1035, 1061, 1086, 1089, 1107, 1154], "ζ = 1/2*": [61, 64, 83, 101, 116, 129, 130, 170, 183, 202, 206, 211, 214, 224, 237, 261, 276, 306, 306, 313, 328, 329, 342, 348, 362, 375, 377, 387, 435, 446, 466, 477, 494, 506, 520, 520, 523, 528, 575, 596, 616, 620, 629, 669, 672, 675, 715, 746, 754, 758, 761, 762, 774, 792, 793, 797, 864, 889, 926, 946, 949, 968, 973, 981, 991, 997, 1041, 1068, 1072, 1079, 1121, 1142], "ζ = 1": [71, 91, 104, 111, 111, 130, 154, 179, 184, 186, 187, 213, 222, 227, 251, 260, 285, 303, 311, 317, 332, 340, 355, 359, 363, 372, 384, 393, 451, 453, 474, 480, 481, 482, 484, 490, 499, 590, 596, 601, 617, 620, 624, 626, 639, 686, 691, 735, 749, 754, 777, 778, 783, 785, 789, 793, 873, 927, 929, 945, 958, 969, 970, 979, 996, 997, 1048, 1053, 1057, 1105, 1113, 1130]}, "(0, 0, ζ)": {"ζ = 0": [0, 0, 0, 80, 98, 139, 142, 164, 177, 186, 190, 198, 221, 229, 235, 277, 280, 283, 291, 313, 323, 331, 343, 366, 375, 386, 390, 407, 423, 432, 435, 474, 483, 509, 532, 537, 553, 558, 562, 604, 611, 632, 633, 637, 665, 703, 717, 729, 740, 756, 772, 783, 784, 796, 797, 804, 819, 824, 854, 923, 934, 949, 966, 981, 990, 1005, 1027, 1061, 1075, 1089, 1107, 1314], "ζ = 1/4*": [61, 75, 94, 95, 123, 131, 158, 160, 164, 186, 188, 193, 211, 217, 219, 250, 283, 286, 295, 300, 319, 352, 358, 365, 372, 375, 384, 407, 427, 430, 441, 468, 475, 515, 539, 540, 549, 558, 560, 605, 607, 628, 639, 644, 666, 694, 710, 728, 736, 755, 775, 779, 784, 796, 798, 804, 817, 824, 852, 922, 931, 953, 965, 978, 983, 999, 1016, 1051, 1087, 1112, 1125, 1321], "ζ = 1/2": [73, 92, 105, 106, 130, 132, 156, 162, 164, 179, 194, 202, 208, 208, 221, 262, 279, 281, 293, 304, 307, 330, 354, 372, 378, 384, 385, 385, 428, 438, 459, 462, 464, 515, 544, 544, 551, 555, 558, 604, 608, 623, 642, 651, 667, 694, 698, 728, 732, 754, 777, 778, 783, 797, 799, 803, 816, 823, 849, 913, 939, 959, 966, 971, 976, 992, 1006, 1034, 1099, 1137, 1140, 1328]}}, "density_of_states": {"bin_width_cm-1": 100, "percent_of_modes": [3, 11, 12, 12, 9, 8, 10, 13, 4, 10, 5, 3, 1, 0]}, "mean_frequency_cm-1": 560, "mean_frequency_by_element_cm-1": {"La": 126, "Co": 235, "B": 824, "O": 556}, "debye_temperature_of_the_mean_frequency_K": 1075, "widest_gap_cm-1": 0, "zero_point_energy_meV_per_atom": 104.2, "vibrational_free_energy_meV_per_atom": {"50 K": 104, "100 K": 103, "200 K": 98, "298 K": 88, "600 K": 29, "1000 K": -99}, "vibrational_entropy_J_per_K_mol_atoms": {"50 K": 0.6, "100 K": 2.5, "200 K": 7.4, "298 K": 12.3, "600 K": 24.8, "1000 K": 36.2}, "isochoric_heat_capacity_J_per_K_mol_atoms": {"50 K": 1.4, "100 K": 4.5, "200 K": 10.1, "298 K": 14.5, "600 K": 20.9, "1000 K": 23.3}, "isochoric_specific_heat_at_298_K_J_per_g_K": 0.507, "mean_on_site_force_constant_N_per_m": {"La": 166, "Co": 233, "B": 477, "O": 348}, "rms_displacement_along_one_axis_at_298_K_Å": {"La": 0.068, "Co": 0.062, "B": 0.059, "O": 0.064}, "rms_displacement_along_one_axis_at_0_K_Å": {"La": 0.033, "Co": 0.038, "B": 0.049, "O": 0.049}, "rms_displacement_by_axis_at_298_K_Å": {"La": {"a": 0.063, "b": 0.068, "c": 0.071}, "Co": {"a": 0.074, "b": 0.056, "c": 0.054}, "B": {"a": 0.061, "b": 0.058, "c": 0.059}, "O": {"a": 0.07, "b": 0.062, "c": 0.061}}}, "structure": {"cell": {"a": 8.038, "b": 11.854, "c": 4.652}, "sites": [["La", "4e", 0.25, 0.25, 0], ["Co", "4c", 0, 0, 0], ["B", "4b", 0.25, 0, 0.5], ["B", "8m", 0, 0.1352, 0.4601], ["O", "4g", 0, 0.25, 0.3262], ["O", "8m", 0, 0.14, 0.7624], ["O", "16o", 0.1476, 0.0764, 0.321]], "relaxed_in": "r²SCAN+U (U = 2.3 eV on Co)", "starting_structure": "a guess, made by putting other elements into another crystal's structure, and relaxing or resizing it with learned potentials"}, "ground_state": {"method": "r²SCAN+U", "program": "dft", "energy_above_hull_meV_per_atom": 0, "magnetic_order": "antiferromagnetic"}, "notes_on_the_results": {"notes": ["The zone's boundary is listed only where a wave doubles the cell. The softest mode there has 100% of its kinetic energy on La. La moves furthest.", "The spectrum has no gap wider than 6 cm⁻¹.", "The forces are those of its calculated antiferromagnetic order at 0 K."]}, "run_times": {"this_property": ["r²SCAN+U single point, 100 runs (spin-polarised): from 17 s (48 atoms, 48 k-points) to 2.5 min (96 atoms, 24 k-points) on 16 vCPUs, summing to 2.3 h.", "PBEsol+U single point, 2 runs (48 atoms, 3×3×3 k-mesh, spin-polarised): 19 to 22 s each on 4 vCPUs (AMD EPYC).", "PBEsol+U single point (48 atoms, 96 k-points, spin-polarised): 17 s on 16 vCPUs (AMD EPYC).", "PBEsol+U search for the lowest filling of the orbitals (48 atoms, 2×2×2 k-mesh, spin-polarised, light settings): 3.0 min on 4 vCPUs (AMD EPYC).", "PBEsol+U relaxation (48 atoms, 3×3×3 k-mesh, spin-polarised, 7 steps): 16 s on 16 vCPUs (AMD EPYC).", "PBEsol+U single point with band energies, 2 runs (48 atoms, 96 k-points, spin-polarised): 21 s (bands at 12 k-points) and 40 s (bands at 56 k-points) on 16 vCPUs (AMD EPYC).", "PBEsol+U DFPT permittivity and Born charges with their ground state (48 atoms, 45 k-points, further k-points of its own for the field's response, spin-polarised): 2.9 min on 16 vCPUs (AMD EPYC).", "phonopy, phonon spectrum and thermal properties from given force constants (24 atoms): 6 s on 4 vCPUs (AMD EPYC).", "phonopy, phonon density of states from given force constants (24 atoms): 3 s on 4 vCPUs (AMD EPYC).", "phonopy, phonon dispersion from given force constants (24 atoms): 2 s on 4 vCPUs (AMD EPYC).", "Together these used 38 vCPU-hours."]}}